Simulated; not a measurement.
{"fragment": "CH3", "formula": "CH3", "covered_by": "W*, 23 in the cell, or 18.5 a nm²", "face": "tetragonal WSi₂(112)", "about": "Part of a network of reactions for the thermal atomic layer deposition of WSi2 on itself. The slab was cut from the crystal at rev-vdW-DF2's lattice (a = 3.226, c = 7.858 Å), and is 8.4 Å thick, with its lowest 57% of atoms held and Si outermost. In rev-vdW-DF2 it had the lowest surface energy of 19 endings of 9 low-index faces that aren't polar, each in its smallest cell, at chemical potentials midway between those of the film's equilibria with its two neighbouring solids. In rev-vdW-DF2's tests of this slab with Cl, CO and an adatom, a finer k-mesh than the energies' moved an energy of adsorption by up to 0.005 eV (0.3%), a wider cell (where the site was the same) by 0.04 eV (2.4%), and more held layers by 0.09 eV (5.5%), where the percentages are of those energies' mean size. Its outer atoms shift off their symmetric places, in patterns that lie within 0.02 eV a cell of one another. The film is taken to be this form of the crystal, though it may grow in another, or be amorphous.", "method": "Plane-wave PAW DFT in our DFT code. rev-vdW-DF2 made the structures and vibrations, from starts that learned potentials proposed, and r²SCAN+rVV10, optB88-vdW and RPBE are single points on those structures. optB88-vdW is close kin to rev-vdW-DF2, so their agreement shows little. RPBE has no dispersion, so it binds large fragments too weakly, to the slab and to each other. A star marks what is adsorbed. Energies are electronic, with no zero-point energy unless they say so. PET-MAD ran with D3 dispersion. The slab is W24Si60, with its lowest 48 atoms held, in a cell of 1.24 nm² by 27.5 Å, with a dipole correction. Its k-mesh is 2×2 shifted for structures and 3×3 for energies, which are extrapolated from a Gaussian smearing of 0.2 eV. Each energy had a search for lower electronic states. rev-vdW-DF2's also tested for a magnet, and the other methods have spin only where it found one. In a bond or a structure the slab's atoms are marked (s) and the layer's (l), and z is from the slab's highest atom under the layer alone. Atoms count as bonded within 1.22 times the sum of their covalent radii plus 0.1 Å, and hollows of different stacking aren't told apart. Wavenumbers are with the slab held still, so by the reduced mass the stretch of a bond to one of its atoms is too low, by up to about half where that atom is much the lighter. The layer is held still too, so the stretch of a heavy atom's bond to one of its light atoms can be several times too low. The layer serves as the surface. Its atoms stay near their places in the lowest arrangement found in which all touch the slab, and none of the slab's moves by over about 1.8 Å. Each energy is taken against that layer alone. Whatever the equation names is added to the whole layer. Whether such a layer would form, or last at a process's temperature, isn't tested here.", "the_layer_alone_in_rev-vdW-DF2": {"copies_by_their_bonds": {"W to 1 Si": 8, "W to 5 Si and 2 W": 5, "W to 2 Si": 4, "W to 3 Si and 1 W": 3, "W to 2 Si and 1 W": 2, "W to 5 Si and 1 W": 1}, "contacts_of_bonding_length_between_copies": {"W–W": 73}}, "known_errors": ["Against 9 binding energies of H, O and small molecules on Ru, Rh and Ir, derived from measurements, the mean absolute error was 0.33 eV (29% of the mean size) in rev-vdW-DF2, 0.49 (43%) in r²SCAN+rVV10, 0.33 (29%) in optB88-vdW and 0.29 (25%) in RPBE. In rev-vdW-DF2, all of them were too strong. RPBE's error is mostly that of NH₃ and two alkanes, which it binds too weakly or not at all. In rev-vdW-DF2, 7 differences between them of over 0.2 eV (0.61 on average) were 25% off, and 100% had the right sign. So rev-vdW-DF2 missed our pass mark (0.2 eV and 25%, with differences under 50% off and 85% right in sign). Trends between faces are barely tested. No measured case had a halogen, a precursor or a large ligand, or was on Mo or a compound.", "That check is of clean faces. Among spectators only two values were checked, water's binding among O on Ru and CO's barrier to burning among O on Rh (with 0.44 of a layer, against the measured 0.5), and the mean absolute error was 0.18 eV (20% of the mean size) in rev-vdW-DF2, 0.33 (37%) in r²SCAN+rVV10, 0.18 (21%) in optB88-vdW and 0.27 (30%) in RPBE. These are too few for a pass.", "A lower arrangement may exist. A fragment that is no step's reactant has seldom had such a start.", "Of 161 random states and tops on covered faces, a search twice as long from another seed found one lower by over 0.1 eV for 29 (18%), by 1.12 eV at most, and only a higher one for 25. It found one for 1 of the 2 that had none.", "In 14 random cases with no spin in the narrower cells, VASP's r²SCAN+rVV10 gave the saddles' heights over their two ends within 0.008 eV of this program's on average (1.0% of their mean size), and 0.04 eV at worst."], "search": "The learned potential PET-MAD relaxed 32 starts, and then 16 changes to the lowest. Another learned potential relaxed the lowest again, with more starts. DFT relaxed 5 of the proposed structures.", "reaction": "CH3(g) → CH3*", "its_energy_eV": {"covered": {"rev-vdW-DF2": -3.15, "r²SCAN+rVV10": -3.16, "optB88-vdW": -3.08, "RPBE": -2.65, "range": "0.51 eV, 17% of their mean size (0.08 eV without RPBE)", "signs": "agree"}, "clean": {"rev-vdW-DF2": -2.9, "r²SCAN+rVV10": -2.87, "optB88-vdW": -2.87, "RPBE": -2.54}}, "rise_from_the_clean_face_eV": {"rev-vdW-DF2": -0.25, "r²SCAN+rVV10": -0.29, "optB88-vdW": -0.21, "RPBE": -0.11, "range": "0.18 eV, 84% of their mean size (0.08 eV without RPBE)", "signs": "agree"}, "in_rev-vdW-DF2": {"bonded": "C to 2 W; H to 1 W", "bonded_on_the_clean_face": "C to 1 Si", "bonds_to_the_slab_Å": {"C1–W(l)": [2.21, 2.46], "H4–W(l)": [2.04]}, "own_bonds_Å": {"C1–H2": 1.11, "C1–H3": 1.1, "C1–H4": 1.16}, "bader_charge_e": -0.5, "bader_charges_e": {"C1": -0.5, "H2": 0.04, "H3": 0.04, "H4": -0.08}, "work_function_eV": {"the_layer_alone": 4.53, "with_it": 4.38}, "wavenumbers_cm-1": "140 224 274 430 518 616 1245 1267 1420 2354 2904 2974", "structure_Å": "C1 0.00 0.00 4.31; H2 -0.52 -0.71 4.98; H3 0.95 0.31 4.79; H4 -0.65 0.95 4.48; W(l) 0.46 -1.25 2.56; W(l) -1.15 1.24 2.53"}, "doubts": ["Some of these results are doubtful; see the notes after them."], "notes_on_the_results": {"doubts": ["The layer itself may not last. In rev-vdW-DF2 a structure of it in which a copy rose out of contact with the slab lay 0.14 eV lower, and was set aside."]}, "run_times": ["a search for a fragment's layers with the learned potential PET-MAD (112 atoms): 5,081 s on 16 vCPUs (AMD EPYC).", "anneals by molecular dynamics, and relaxations with a learned potential, and not DFT (107 atoms): 39 s on one shared H100.", "relaxations with a learned potential, and not DFT, 2 runs (107 to 111 atoms): 2 to 7 s each on one shared H100.", "rev-vdW-DF2 relaxation of a slab in our DFT code, 10 runs (107 to 111 atoms): 119 to 359 s each on 16 vCPUs (AMD EPYC, Intel Xeon).", "rev-vdW-DF2 single point on a slab in our DFT code, with a search for lower electronic states, 4 runs (107 to 111 atoms): 27 to 498 s each on 16 vCPUs (AMD EPYC).", "a search for a fragment's poses with the learned potential PET-MAD (111 atoms): 126 s on 16 vCPUs (AMD EPYC).", "r²SCAN+rVV10 single point on a slab in our DFT code, with a search for lower electronic states, 2 runs (107 to 111 atoms): 165 to 396 s each on 16 vCPUs (AMD EPYC, Intel Xeon).", "optB88-vdW single point on a slab in our DFT code, with a search for lower electronic states, 2 runs (107 to 111 atoms): 53 to 102 s each on 16 vCPUs (AMD EPYC, Intel Xeon).", "RPBE single point on a slab in our DFT code, with a search for lower electronic states, 2 runs (107 to 111 atoms): 47 to 71 s each on 16 vCPUs (AMD EPYC).", "rev-vdW-DF2 force constants of an adsorbate by finite differences in our DFT code (111 atoms): 659 s on 16 vCPUs (Intel Xeon)."]}